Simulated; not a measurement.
{"formula": "Na2Ti3O7", "space_group": "P2_1/m", "property": "each d shell's own U and V, and the gap and moments with them", "method": {"name": "linear response for U and V in r²SCAN, starting from the crystal as relaxed in r²SCAN", "program": "dft", "settings": {"element": "Ti"}, "run_in": "r²SCAN+U+V", "as_run": ["The DFT code calculated U and V by linear response in r²SCAN, without spin and with no atom moved, and repeated that until they were self-consistent."], "by_quantity": ["band gap: r²SCAN with its own U and V"], "in_general": "U, the repulsion within a d shell, and V, that with the ligands' p shells, come from their occupations' response to shifted levels, self-consistently in r²SCAN, on the ground state's structure and magnetic order. A U belongs to its functional and orbitals, here the 2+ ions'. Gaps missed measured ones by 0.4 eV on average in chlorides, bromides and chalcogenides, and 1 in oxides. MnF₂'s is over 3 eV too narrow. The DFT code calculates the states, their responses and each U and V. Our own scripts take means, gaps and orbitals' shares from its outputs, and the middle of any V that it gives only as a range.", "caveats": ["U and V are calculated, but the orbitals on which they act were chosen here partly for giving gaps nearer to some measured ones, perhaps including this crystal's."]}, "notes": ["The DFT code calculated U and V by linear response in r²SCAN, without spin and with no atom moved, and repeated that until they were self-consistent."], "values": {"mean_U_by_linear_response_in_r²SCAN_in_eV": 5.83, "mean_V_to_the_ligands_by_linear_response_in_r²SCAN_in_eV": 1.23, "band_gap_by_r²SCAN+U+V_in_eV": 5.07, "band_gap_by_r²SCAN+U_with_its_own_U_and_no_V_in_eV": 4.46, "largest_moment_of_an_atom_by_r²SCAN+U+V_in_μB": 0}, "structure": {"cell": {"a": 8.551, "b": 3.784, "c": 9.137, "beta": 101.72}, "sites": [["Na", "2e", -0.0015, 0.25, 0.1585], ["Na", "2e", 0.1811, 0.25, 0.5854], ["Ti", "2e", 0.5313, 0.25, 0.2802], ["Ti", "2e", 0.6473, 0.25, 0.985], ["Ti", "2e", 0.7496, 0.25, 0.6763], ["O", "2e", 0.3034, 0.25, 0.3171], ["O", "2e", 0.415, 0.25, 0.0436], ["O", "2e", 0.5153, 0.25, 0.7535], ["O", "2e", 0.6497, 0.25, 0.4626], ["O", "2e", 0.7189, 0.25, 0.1876], ["O", "2e", 0.8255, 0.25, 0.9087], ["O", "2e", 0.9445, 0.25, 0.6532]], "relaxed_in": "r²SCAN", "starting_structure": "a measured one from the Crystallography Open Database"}, "notes_on_the_results": {"notes": ["U: Ti1 5.95, Ti2 5.76 and Ti3 5.77 eV. V: Ti–O 1.58 eV at 1.72 Å and 0.87 eV at 2.25 Å, with 0.89 to 1.49 eV at lengths between.", "Raising the d levels of one Ti atom drives electrons out of its shell at 0.307 per eV with the potential held, and at 0.117 once the other electrons have responded, on average over the Ti atoms. U is roughly the difference of those two rates' reciprocals.", "Occupations of the natural d orbitals, out of 1: Ti1, 1.93 electrons, 0.28, 0.25, 0.16 × 2, 0.11 of each spin; Ti2, 1.95 electrons, 0.29, 0.26, 0.14 × 3 of each spin; Ti3, 1.99 electrons, 0.30, 0.23, 0.19, 0.17, 0.11 of each spin.", "Band gap: U and V give 5.07 eV, the same U alone gives 4.46 eV, and plain r²SCAN gives 3.57 eV.", "Within 0.3 eV of the k-mesh's band edges, the valence band is 95% O p and 4% Ti d, and the conduction band 93% Ti d and 5% O p. Here d is counted on the 2+ ions' orbitals."]}, "run_times": {"this_calculation": ["r²SCAN+U+V self-consistent Hubbard parameters by DFPT with ground states and bands (24 atoms, 8 k-points, 8-point q-mesh): 9.9 min on 16 vCPUs (AMD EPYC)."]}}